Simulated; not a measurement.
{"film": "amorphous In–Ga–Zn oxide (In:Ga:Zn = 1:3:2)", "defect": "an oxygen vacancy", "method": "Plane-wave PAW DFT in VASP 6.6.1, with the potentials In_d, Ga_d_GW, Zn, O and H, at 450 eV, in a periodic amorphous cell of about 72 metal atoms, made self-consistent at the one k-point (¼, ¼, ¼). Each run begins with a rough one in PBEsol, which in a charged cell gives a BRMIX warning, as it starts from neutral atoms. Every run is a single point at a structure that r²SCAN relaxed in our DFT code, in a cell that a learned potential had quenched. A defect's structure is a minimum from a search about one site. It needn't be the lowest there, nor its charge the stable one. The cell has one defect for about 100 O, and a uniform background cancels any charge. Its O are matched to the perfect film's by the least movement, which also names any vacant site, and a distance from the defect is from the nearest of that site and its H. r²SCAN and LAK are meta-GGAs, and HSE06 is a screened hybrid. A hyperfine coupling, as ESR or ENDOR sees it, is between the cell's one unpaired electron and a nucleus, with the atoms at rest, scalar relativity and no spin–orbit coupling. It has an isotropic (Fermi contact) part and a dipolar one, and its principal values include both. The core's polarisation is included for O, and left out for the metals. The nuclear g-factors are 5.586 for ¹H, −0.758 for ¹⁷O, 1.231 for ¹¹⁵In, 1.344 for ⁶⁹Ga and 0.350 for ⁶⁷Zn, from PySCF's table. An atom's spin is that within its own sphere, so the atoms' spins add up to less than one, and H's small sphere holds only about 37% of a neutral H atom's. The spread is the share of the atoms over which the spin lies, by the participation ratio of their spins' sizes. The pattern's standard deviation is that in field of all the ESR lines together, resolved splittings included, from the couplings of all the cell's In, Ga and H, taken as those isotopes, over all directions, at a g of 2 and in a much greater field. It isn't one line's width, and where one nucleus gives most of it, ESR may see separate lines. In, Ga and Zn count as bonded to O within 2.65, 2.35 and 2.5 Å, and to H within 2.45, 2.2 and 2.25, and H to O within 1.3.", "film's_making": "The film is modelled by 8 cubic, periodic and stoichiometric cells of 168 atoms, with no surface and no hydrogen of their own. A learned potential cooled each from a melt, at 10 K/ps from 1,900 to 700 K, at no pressure. r²SCAN relaxed the cells to zero pressure, though a cube keeps a shear stress of about 1 GPa, and aged them: it put a vacancy (neutral, and +2) or a proton at each O, or a hydride beside each metal atom, relaxed, undid that and relaxed again, and kept any form that was over 0.04 eV lower with no O–O or metal–metal bond. A wider search can still find lower ones. A sputtered or ALD film isn't made so, and its structure may differ.", "known_errors": "Such a form is almost never the stable one, and many sites have none. Of about 2,100, 99% lay over the mean of the two neighbouring charges in HSE06, and a neutral H atom by 1.7 to 3.2 eV. In eight small radicals in r²SCAN, each element's largest principal values were on average within 3% of those of PySCF with all electrons. In another, whose spin lies in a p orbital of O, r²SCAN's isotropic part there was 50% too large, and HSE06's 4%. At a Zn with spin in its d shell, the core's term that is left out can exceed the isotropic coupling. In six defects' cells in r²SCAN, four k-points moved the largest isotropic coupling by at most 3%, though in three the gap closed, so a larger cell, which wasn't tried, might not hold the electron so. LAK's and HSE06's values are at r²SCAN's structure, and would differ at their own. No second code has repeated a film.", "lab_check": "Against the largest principal values at ten nuclei, of interstitial Zn in ZnSe, H in CaF₂, muonium in MgO and the radicals ZnH, GaO and InO, HSE06's median miss was 5%, with eight within 30%, which passes our bars of 15% and three quarters. r²SCAN's was 5%, and LAK's 6%. But the only Ga and In among them, in GaO and InO, were 46 and 68% too small in HSE06, 30 and 44% in r²SCAN, and 10 and 12% in LAK. We found no measured coupling of a vacancy, or in a film.", "series": "Hyperfine couplings: oxygen vacancies in amorphous In–Ga–Zn oxide (In:Ga:Zn = 1:3:2)", "cell": {"name": "cell 7, site 116, from a later search", "atoms_with_no_defect": "In12 Ga36 Zn24 O96", "side_Å": 12.93, "film's_density_g/cm³": 5.48}, "charge": "+1", "metals_about_the_vacant_site_in_the_perfect_film": "In2Zn2", "atoms_within_4_Å_of_the_defect_or_described_below,_by_their_numbers_in_this_cell,_xyz_in_Å": "the vacant site: 0.00 0.00 0.00; In 4: -1.73 0.13 -0.66; O 134: -1.47 -0.65 1.48; In 2: 0.24 0.24 2.25; Zn 63: 1.00 -2.03 -0.39; O 114: 1.59 -1.18 1.43; Zn 55: 0.69 2.29 -0.52; O 85: -0.80 2.03 -1.56; O 101: 1.51 1.89 1.21; O 153: 1.92 0.42 -2.54; O 89: -0.27 -3.21 0.35; O 107: -0.87 2.06 2.41; O 74: -2.62 -1.84 -0.92; Zn 57: 3.30 -0.26 0.57; O 98: -3.09 1.43 0.33; O 83: 2.86 -1.79 -0.82; Ga 18: -1.55 -3.32 -0.98; Ga 17: 0.53 3.22 2.18; O 159: -0.27 -3.18 -2.33; Ga 41: -2.68 2.11 2.01; In 10: -3.29 -1.29 2.27", "electrons": "one more than O²⁻, OH⁻, H⁻ and H₂ need", "spin's_spread": {"r²SCAN": 0.051, "LAK": 0.049, "HSE06": 0.041}, "atom_with_the_most_spin_in_its_sphere": {"r²SCAN": "In 4", "LAK": "In 4", "HSE06": "In 4"}, "nuclei,_which_are_any_H_and_the_atoms_with_the_most_spin_or_contact_density": [{"nucleus": "¹¹⁵In of atom 4", "neighbours": "O at 2.13, 2.17, 2.28, 2.29 and 2.30 Å; nearest metal Ga at 3.08 Å", "from_the_defect_Å": 1.85, "in_the_perfect_film": "O at 2.08, 2.13, 2.13, 2.14 and 2.16 Å; nearest metal Ga at 2.97 Å", "moved_from_there_Å": 0.5, "spin_in_s,_p_and_d": {"r²SCAN": "0.119 0.059 0.002", "LAK": "0.128 0.064 -0.001", "HSE06": "0.139 0.059 0.004"}, "isotropic_coupling_MHz": {"r²SCAN": 3681, "LAK": 3663, "HSE06": 3942}, "principal_values_MHz": {"r²SCAN": [3621, 3622, 3799], "LAK": [3598, 3600, 3792], "HSE06": [3878, 3879, 4069]}}, {"nucleus": "¹⁷O of atom 85", "neighbours_(and_how_many_O_each_metal_has)": "Zn at 1.83 Å (3 O), Ga at 1.85 Å (4 O), In at 2.30 Å (5 O)", "from_the_defect_Å": 2.68, "in_the_perfect_film": "Ga at 1.83 Å (4 O), Zn at 1.97 Å (4 O), In at 2.13 Å (5 O)", "moved_from_there_Å": 0.22, "spin_in_s,_p_and_d": {"r²SCAN": "0.013 0.033 0.000", "LAK": "0.013 0.037 0.000", "HSE06": "0.014 0.033 0.000"}, "isotropic_coupling_MHz": {"r²SCAN": -119, "LAK": -121, "HSE06": -127}, "principal_values_MHz": {"r²SCAN": [-112, -113, -132], "LAK": [-114, -115, -133], "HSE06": [-120, -121, -141]}}, {"nucleus": "¹⁷O of atom 74", "neighbours_(and_how_many_O_each_metal_has)": "Ga at 1.83 Å (4 O), Ga at 1.94 Å (5 O), In at 2.17 Å (5 O)", "from_the_defect_Å": 3.33, "in_the_perfect_film": "Ga at 1.85 Å (4 O), Ga at 1.94 Å (5 O), In at 2.14 Å (5 O)", "moved_from_there_Å": 0.3, "spin_in_s,_p_and_d": {"r²SCAN": "0.005 0.042 0.000", "LAK": "0.005 0.044 0.000", "HSE06": "0.005 0.042 0.000"}, "isotropic_coupling_MHz": {"r²SCAN": -42.4, "LAK": -43.3, "HSE06": -44.7}, "principal_values_MHz": {"r²SCAN": [-34.0, -34.2, -59.0], "LAK": [-35.0, -35.4, -59.5], "HSE06": [-36.0, -36.2, -61.8]}}, {"nucleus": "⁶⁷Zn of atom 63", "neighbours": "O at 1.89, 1.92 and 2.09 Å; nearest metal Ga at 2.92 Å", "from_the_defect_Å": 2.3, "in_the_perfect_film": "O at 1.94, 1.96, 1.97 and 2.06 Å; nearest metal Zn at 2.96 Å", "moved_from_there_Å": 0.4, "spin_in_s,_p_and_d": {"r²SCAN": "0.016 0.015 0.007", "LAK": "0.014 0.015 0.009", "HSE06": "0.016 0.015 0.006"}, "isotropic_coupling_MHz": {"r²SCAN": 74.6, "LAK": 62.8, "HSE06": 71.7}, "principal_values_MHz": {"r²SCAN": [70.4, 72.5, 80.9], "LAK": [58.0, 60.5, 70.1], "HSE06": [67.6, 69.4, 78.1]}}, {"nucleus": "¹¹⁵In of atom 10", "neighbours": "O at 2.08, 2.08, 2.14, 2.31 and 2.31 Å; nearest metal Zn at 3.17 Å", "from_the_defect_Å": 4.2, "in_the_perfect_film": "O at 2.05, 2.05, 2.12, 2.30 and 2.32 Å; nearest metal Zn at 2.90 Å", "moved_from_there_Å": 0.13, "spin_in_s,_p_and_d": {"r²SCAN": "0.014 0.005 0.000", "LAK": "0.013 0.005 0.000", "HSE06": "0.014 0.005 0.000"}, "isotropic_coupling_MHz": {"r²SCAN": 436, "LAK": 369, "HSE06": 407}, "principal_values_MHz": {"r²SCAN": [431, 431, 445], "LAK": [364, 364, 379], "HSE06": [402, 402, 418]}}, {"nucleus": "¹¹⁵In of atom 2", "neighbours": "O at 2.07, 2.12, 2.14, 2.19 and 2.33 Å; nearest metal Ga at 3.00 Å", "from_the_defect_Å": 2.27, "in_the_perfect_film": "O at 2.08, 2.13, 2.13, 2.26 and 2.30 Å; nearest metal Zn at 3.09 Å", "moved_from_there_Å": 0.25, "spin_in_s,_p_and_d": {"r²SCAN": "0.008 -0.001 0.001", "LAK": "0.007 -0.001 0.001", "HSE06": "0.009 0.000 0.001"}, "isotropic_coupling_MHz": {"r²SCAN": 263, "LAK": 204, "HSE06": 255}, "principal_values_MHz": {"r²SCAN": [262, 263, 264], "LAK": [203, 204, 206], "HSE06": [253, 254, 257]}}], "ESR_pattern's_standard_deviation_mT": {"whole": {"r²SCAN": 381.6, "LAK": 378.6, "HSE06": 407.7}, "without_the_nucleus_that_adds_most": {"r²SCAN": 53.5, "LAK": 44.4, "HSE06": 50.3}}, "run_times": ["r²SCAN single point with spin, and hyperfine couplings, in VASP (167 atoms): 2,385 s on 16 vCPUs (AMD EPYC).", "LAK single point with spin, and hyperfine couplings, in VASP (167 atoms): 2,747 s on 16 vCPUs (AMD EPYC).", "HSE06 single point with spin, and hyperfine couplings, in VASP (167 atoms): 3,496 s on 32 vCPUs (Intel Xeon)."]}